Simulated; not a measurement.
{"formula": "CuVO3", "space_group": "R-3", "property": "point defect", "of": {"defect": "Mo on V's site"}, "method": {"name": "DD-RSH-CAM supercell at one k-point, with the atoms held where r²SCAN left them after a search in PBEsol, and corrected for its size", "program": "VASP 6.6.1, with our DFT code for the band gap and the permittivities, and pydefect 0.10.1 for the correction", "known_error": "Seventeen donors' levels were 0.19 eV from measured ones on average, but the six deeper than 0.1 eV were 0.4 off and the worst 1.7."}, "notes": ["Charges from +1 to −1 were calculated, in a supercell of 80 atoms whose images lie 9.9 Å apart. There, at one mean-value k-point, away from Γ, VASP relaxed ten defect structures with PBEsol, and then, with r²SCAN, the best at each charge that the defect held. A relaxation stops, often at its first step in the second functional, once it is predicted to gain under 4 meV more in the first or 8 meV in the second, and that gain is counted. One that runs out of steps may have up to 50 meV left. The size correction (after Kumagai and Oba) uses a static permittivity of 17 to 46 by axis.", "The remaining notes are on the crystal's structure and ground state.", "r²SCAN puts Cu's and Ag's filled d levels too high, so such a compound's gap is typically 0.8 to 1.5 eV too narrow, and can close."], "caution": "Some of these results are doubtful; see the notes after them.", "values": {"stable_charges": null, "transition_levels": null}, "structure": {"cell": {"a": 4.929, "c": 14.059}, "sites": [["Cu", "6c", 0, 0, 0.1415], ["V", "6c", 0, 0, 0.3552], ["O", "18f", 0.0078, 0.37, 0.9237]], "relaxed_in": "r²SCAN", "starting_structure": "a calculated one from the Materials Project"}, "ground_state": {"method": "r²SCAN", "program": "our DFT code", "energy_above_hull_meV_per_atom": 0, "magnetic_order": "none"}, "notes_on_the_results": {"notes": ["VASP then ran DD-RSH-CAM on three of the defect's structures and on the perfect cell, with the atoms held. Those are the states that were stable in r²SCAN or might become so, and the hybrid hasn't tested any other charge. The valence-band top is the perfect cell's highest level, moved by r²SCAN's step from its k-point to the true top, and the gap of 1.7 eV is DD-RSH-CAM's by our DFT code. DD-RSH-CAM's share of exact exchange falls from 100% at short range to 6% at long range, which is the inverse of the crystal's electronic permittivity, and is half way between at 0.3 Å. Where a band edge is made of d levels whose shell isn't full, DD-RSH-CAM's gap can be far too wide: by 1 to 3 eV in the monoxides from MnO to NiO (Liu et al., 2020, J. Phys.: Condens. Matter 32, 015502). In our tests it is 0.7 eV too wide in TiO₂, whose shell is empty, and in LiCoO₂, whose cobalt has no moment, it is 6.5 eV where HSE06 gives 4.2. In our tests DD-RSH-CAM gives Cu₂O its measured gap, but makes those of CuCl, CuBr and CuI 0.5 to 0.8 eV too wide.", "Its levels in DD-RSH-CAM aren't settled, since not every run finished soundly.", "Counting from the valence-band top, the study from r²SCAN's energies, in HSE06's gap of 1.5 eV, has (+1/0) at 1.25 eV; (0/−1) at 1.33 eV. That puts (+1/0) 0.21 eV and (0/−1) 0.12 eV below HSE06's conduction-band bottom.", "These further numbers aren't settled. By DD-RSH-CAM's own states, at +1 and −1, (+1/−1) lies 0.38 eV below the conduction-band bottom."]}, "run_times": {"this_property": ["Our DFT code, r²SCAN DFPT permittivity and Born charges with their ground state (10 atoms, 432 k-points, further k-points of its own for the field's response): 12 s on 16 vCPUs (AMD EPYC).", "Our DFT code, RPA@r²SCAN dielectric matrix at one q-point with its ground state (10 atoms, 9 k-points, 885 empty bands, 150 eV screening cutoff): 16 s on 4 vCPUs (AMD EPYC).", "Our DFT code, DD-RSH-CAM single point (10 atoms, 196 k-points): 51 s on 16 vCPUs (AMD EPYC).", "Our DFT code, DD-RSH-CAM's screened stand-in single point with band energies (10 atoms, 196 k-points, bands at 6 k-points): 1.9 min on 16 vCPUs (AMD EPYC).", "Our DFT code, r²SCAN single point (10 atoms, 98 k-points): 5 s on 4 vCPUs (AMD EPYC).", "Our DFT code, HSE06 single point with band energies (10 atoms, 196 k-points, bands at 6 k-points): 85 s on 16 vCPUs (AMD EPYC).", "Our DFT code, r²SCAN single point with band energies (10 atoms, 200 k-points, bands at 4 k-points): 5 s on 4 vCPUs (AMD EPYC).", "Our DFT code, r²SCAN DFPT Γ-point phonons, permittivity and Born charges with their ground state (10 atoms, 432 k-points, further k-points of its own for the field's response): 3.4 min on 4 vCPUs (Intel Xeon Platinum 8259CL).", "pydefect, finite-size charge corrections, 11 runs: 2 to 3 s each on 4 vCPUs, summing to 27 s.", "Its runs, timed or not, include those on the perfect crystal, and the semilocal search for the defect's structures."]}}